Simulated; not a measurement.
{"series": "Ions by the loss of CO from FeIₙ(CO)3, in the gas", "what_changes": "the number of I ligands, n", "about": "These values are gathered from the members' own records, and the series may have further members that aren't given here. A pair of members is compared in the methods that have both. The methods disagree on it if two put it in opposite orders, each by more than any stated margin, and it's otherwise too close to tell if one is within that margin. Signs are counted likewise. A percentage is null where the mean size is within the margin. Agreement between methods doesn't show that they're right.", "quantities": [{"quantity": "the threshold at 0 K of dissociative ionisation, in eV", "methods_and_checks": ["A threshold is the least energy that an electron has to bring for the parts at rest, with no barrier or resonance calculated, and a negative one means that the step gives out energy. Single points in PySCF, in a triple-zeta basis with diffuse functions (quadruple zeta for CCSD(T)), on ωB97X-D3(BJ) structures, with a shared spin–orbit shift and, unless the value is vertical, zero-point energy. A member may never have been made. Each ion has the lowest form that any start reached. Other isomers weren't searched for, and may lie lower. The check that follows covers only the members that are marked as within it. On 16 measured thresholds of dissociative ionisation (of halomethanes, three hydrides and three carbonyls), ωB97M-V is off by a mean of 0.25 eV (2.1%), which passes the limit of 3% that was set beforehand, as do its trends."], "members": [{"member": "e⁻ + Fe(CO)3 → Fe(CO)2⁺ + CO + 2 e⁻", "note": "ωB97M-V is 0.60 eV from CCSD(T) for this value, so the main value is unsure. CCSD(T) is unsure, since its triples move it by 1.05 eV for this value. Its own record has more doubts.", "ωB97M-V": 7.41, "PBE0-D3(BJ)": 7.91, "r²SCAN-D4": 8.82, "B2GP-PLYP-D3(BJ)": 8.17, "CCSD(T)": 8.01}, {"member": "e⁻ + FeI(CO)3 → FeI(CO)2⁺ + CO + 2 e⁻", "note": "The methods disagree on the spin of FeI(CO)3: the quartet is lower in ωB97M-V, by up to 0.02 eV. The relaxed FeI(CO)3 is taken as the doublet in every method. ωB97M-V is 0.48 eV from CCSD(T) for this value, so the main value is unsure. Its own record has more doubts.", "ωB97M-V": 8.33, "PBE0-D3(BJ)": 8.73, "r²SCAN-D4": 9.54, "B2GP-PLYP-D3(BJ)": 9.37, "CCSD(T)": 8.81}, {"member": "e⁻ + FeI2(CO)3 → FeI2(CO)2⁺ (rearranged) + CO + 2 e⁻", "note": "FeI2(CO)2⁺ has 1 new I–I contact at a bonding distance (3.16 Å). So this value isn't comparable with an intact ion's. The methods disagree on the spin of FeI2(CO)3: the singlet is lower in r²SCAN-D4 and B2GP-PLYP-D3(BJ), by up to 0.29 eV. The relaxed FeI2(CO)3 is taken as the triplet in every method. The quintet of FeI2(CO)3 lies too close to its triplet to be sure of its spin. Its own record has more doubts.", "ωB97M-V": 8.8, "PBE0-D3(BJ)": 8.98, "r²SCAN-D4": 9.49, "B2GP-PLYP-D3(BJ)": 8.98}], "agreement": {"margin": 0.05, "all methods": {"on_each_member's_sign": {"agree": 3, "disagree": 0}, "on_each_pair's_order": {"agree": 2, "disagree": 1}}, "PBE0-D3(BJ) against ωB97M-V": {"on_each_member's_sign": {"agree": 3, "disagree": 0}, "on_each_pair's_order": {"agree": 3, "disagree": 0}, "mean_difference": 0.36, "mean_absolute_difference_as_percent_of_the_mean_size": 4.4, "mean_absolute_difference_in_changes_between_members_as_percent_of_their_mean_size": 23.0}, "r²SCAN-D4 against ωB97M-V": {"on_each_member's_sign": {"agree": 3, "disagree": 0}, "on_each_pair's_order": {"agree": 2, "disagree": 0, "too_close_to_tell": 1}, "mean_difference": 1.1, "mean_absolute_difference_as_percent_of_the_mean_size": 13.5, "mean_absolute_difference_in_changes_between_members_as_percent_of_their_mean_size": 51.8}, "B2GP-PLYP-D3(BJ) against ωB97M-V": {"on_each_member's_sign": {"agree": 3, "disagree": 0}, "on_each_pair's_order": {"agree": 2, "disagree": 1}, "mean_difference": 0.66, "mean_absolute_difference_as_percent_of_the_mean_size": 8.1, "mean_absolute_difference_in_changes_between_members_as_percent_of_their_mean_size": 61.9}, "CCSD(T) against ωB97M-V": {"on_each_member's_sign": {"agree": 2, "disagree": 0}, "on_each_pair's_order": {"agree": 1, "disagree": 0}, "mean_difference": 0.54, "mean_absolute_difference_as_percent_of_the_mean_size": 6.9, "mean_absolute_difference_in_changes_between_members_as_percent_of_their_mean_size": 13.0}}}, {"quantity": "the threshold at 0 K of dissociative attachment, with the electron on what remains, in eV", "methods_and_checks": ["A threshold is the least energy that an electron has to bring for the parts at rest, with no barrier or resonance calculated, and a negative one means that the step gives out energy. Single points in PySCF, in a triple-zeta basis with diffuse functions (quadruple zeta for CCSD(T)), on ωB97X-D3(BJ) structures, with a shared spin–orbit shift and, unless the value is vertical, zero-point energy. A member may never have been made. Each ion has the lowest form that any start reached. Other isomers weren't searched for, and may lie lower. Thresholds of attachment aren't checked against measurements."], "members": [{"member": "e⁻ + Fe(CO)3 → Fe(CO)2⁻ + CO", "note": "The methods disagree on the spin of Fe(CO)2⁻: the quartet is lower in r²SCAN-D4, by up to 0.31 eV. The relaxed Fe(CO)2⁻ is taken as the doublet in every method. In the reference determinant of CCSD(T), Fe(CO)3 is a mixture of spins (⟨S²⟩ is 2.20, against 2.00 for a pure triplet), which makes CCSD(T) and B2GP-PLYP-D3(BJ) less sure. Its own record has more doubts.", "ωB97M-V": 0.26, "PBE0-D3(BJ)": 0.47, "r²SCAN-D4": 0.96, "B2GP-PLYP-D3(BJ)": 1.19, "CCSD(T)": 0.52}, {"member": "e⁻ + FeI(CO)3 → FeI(CO)2⁻ + CO", "note": "The methods disagree on the spin of FeI(CO)3: the quartet is lower in ωB97M-V, by up to 0.02 eV. The relaxed FeI(CO)3 is taken as the doublet in every method. The double hybrid lies 0.74 eV outside the other functionals' range for this value. Either side may be wrong, as where one determinant describes a species badly. Its own record has more doubts.", "ωB97M-V": -1.34, "PBE0-D3(BJ)": -1.26, "r²SCAN-D4": -1.21, "B2GP-PLYP-D3(BJ)": -0.47, "CCSD(T)": -1.22}, {"member": "e⁻ + FeI2(CO)3 → FeI2(CO)2⁻ + CO", "note": "The methods disagree on the spin of FeI2(CO)3: the singlet is lower in r²SCAN-D4 and B2GP-PLYP-D3(BJ), by up to 0.29 eV. The relaxed FeI2(CO)3 is taken as the triplet in every method. The quintet of FeI2(CO)3 lies too close to its triplet to be sure of its spin. Its own record has more doubts.", "ωB97M-V": -2.66, "PBE0-D3(BJ)": -2.52, "r²SCAN-D4": -2.37, "B2GP-PLYP-D3(BJ)": -2.4}], "agreement": {"margin": 0.05, "all methods": {"on_each_member's_sign": {"agree": 3, "disagree": 0}, "on_each_pair's_order": {"agree": 3, "disagree": 0}}, "PBE0-D3(BJ) against ωB97M-V": {"on_each_member's_sign": {"agree": 3, "disagree": 0}, "on_each_pair's_order": {"agree": 3, "disagree": 0}, "mean_difference": 0.143, "mean_absolute_difference_as_percent_of_the_mean_size": 10.1, "mean_absolute_difference_in_changes_between_members_as_percent_of_their_mean_size": 4.5}, "r²SCAN-D4 against ωB97M-V": {"on_each_member's_sign": {"agree": 3, "disagree": 0}, "on_each_pair's_order": {"agree": 3, "disagree": 0}, "mean_difference": 0.373, "mean_absolute_difference_as_percent_of_the_mean_size": 26.3, "mean_absolute_difference_in_changes_between_members_as_percent_of_their_mean_size": 19.5}, "B2GP-PLYP-D3(BJ) against ωB97M-V": {"on_each_member's_sign": {"agree": 3, "disagree": 0}, "on_each_pair's_order": {"agree": 3, "disagree": 0}, "mean_difference": 0.687, "mean_absolute_difference_as_percent_of_the_mean_size": 48.4, "mean_absolute_difference_in_changes_between_members_as_percent_of_their_mean_size": 22.9}, "CCSD(T) against ωB97M-V": {"on_each_member's_sign": {"agree": 2, "disagree": 0}, "on_each_pair's_order": {"agree": 1, "disagree": 0}, "mean_difference": 0.19, "mean_absolute_difference_as_percent_of_the_mean_size": 23.8, "mean_absolute_difference_in_changes_between_members_as_percent_of_their_mean_size": 8.7}}}]}